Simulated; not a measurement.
{"formula": "K2TlUSe4", "space_group": "P2/m", "property": "electric field gradients and quadrupole couplings", "method": {"name": "r²SCAN+rVV10", "program": "dft", "known_error": "In our tests on 74 crystals, none a known magnet or with a U, 83 quadrupole couplings lay typically 10% from the measured ones, but small ones can be far off, and in four salts with nearly degenerate d orbitals Fe's Mössbauer splittings were mostly 1.6 to 3 times too large."}, "notes": ["The gradients are for atoms at rest. Vzz is the tensor's principal value of largest size. A coupling is the size of eQVzz/h, for the isotope's tabulated quadrupole moment Q (Stone, IAEA, INDC(NDS)-0833, 2021). A site's number counts its element's sites in the structure's order.", "Spin–orbit coupling is left out, which can move the gradients at and beside Tl and U. In our tests it moved some heavy elements' by next to nothing, and Bi's in Bi₂Se₃ by over half.", "We haven't compared a gradient at Tl with measurement, so the known error doesn't cover it.", "The gradients are those of the magnetic state, whose order, uneven filling of the orbitals or slight distortion can give a site a gradient or an asymmetry that the structure's symmetry forbids. Where it makes a site's atoms differ, the largest is given. An NQR line leaves out the hyperfine field of that order, which would split it.", "The remaining notes are on the crystal's structure and ground state.", "A partly filled 5f shell has several states in r²SCAN, and a calculation can end in one that is up to 0.1 eV per atom above the lowest, with another gap and another ranking of the magnetic orders.", "The ground state's moments on uranium are the spins alone, without the orbital moments that spin–orbit coupling brings. The real moments on uranium, and their order, may be quite different, or they may vanish.", "r²SCAN puts the filled 5f levels of uranium too high and the empty ones too low, so the real gap may be much wider than r²SCAN's.", "The ground state's two gaps alone don't show whether spin–orbit coupling has inverted the bands.", "With spin–orbit coupling a gap in r²SCAN+rVV10 is usually too narrow, unless the bands are inverted, so it needn't be nearer the real one than the gap without.", "r²SCAN+rVV10 can choose the wrong magnetic order, or give one to a crystal that really has none."], "values": {"sites": {"K1": {"Vzz_1e21_V_per_m2": -1.02, "asymmetry": 0.28, "Vzz_axis": "at 39° to its shortest bond (to Se)", "isotope": "39K", "quadrupole_coupling_size_MHz": 1.49, "highest_NQR_line_MHz": 0.755}, "K2": {"Vzz_1e21_V_per_m2": -1.55, "asymmetry": 0.62, "Vzz_axis": "at 42° to its shortest bond (to Se)", "isotope": "39K", "quadrupole_coupling_size_MHz": 2.26, "highest_NQR_line_MHz": 1.2}, "Tl": {"Vzz_1e21_V_per_m2": -4.93, "asymmetry": 0.73}, "U": {"Vzz_1e21_V_per_m2": null}, "Se1": {"Vzz_1e21_V_per_m2": 4.34, "asymmetry": 0.55}, "Se2": {"Vzz_1e21_V_per_m2": -4.76, "asymmetry": 0.17}}}, "structure": {"cell": {"a": 7.714, "b": 4.293, "c": 7.878, "beta": 108.11}, "sites": [["K", "1a", 0, 0, 0], ["K", "1f", 0, 0.5, 0.5], ["Tl", "1e", 0.5, 0.5, 0], ["U", "1g", 0.5, 0, 0.5], ["Se", "2m", 0.2914, 0, 0.715], ["Se", "2n", 0.2952, 0.5, 0.2927]], "relaxed_in": "r²SCAN+rVV10", "starting_structure": "a calculated one from the Alexandria database"}, "ground_state": {"method": "r²SCAN+rVV10", "program": "dft", "energy_above_hull_meV_per_atom": 30, "magnetic_order": "antiferromagnetic"}, "notes_on_the_results": {"notes": ["In 10²¹ V/m², Vzz comes out as −28.1 (asymmetry 0.80) at U. That isn't given as a value, since the f shell may be partly filled, and this calculation can't be relied on for which of its orbitals are filled."]}, "run_times": {"this_property": ["r²SCAN+rVV10 single point with electric field gradients (16 atoms, 192 k-points, spin-polarised): 68 s on 16 vCPUs (Intel Xeon)."]}}